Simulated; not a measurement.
{"formula": "InAlP2", "space_group": "I-42d", "property": "point defect", "of": {"defect": "Sn on In's site"}, "method": {"name": "r²SCAN supercell at one k-point, searched from several starting structures in PBEsol, corrected for its size, and set against HSE06's band edges", "program": "VASP 6.6.1, with our DFT code for the band edges and the permittivity, and pydefect 0.10.1 for the correction", "known_error": "Twenty donors' levels were 0.15 eV from measured ones on average, but the seven deeper than 0.1 eV were 0.4 off and the worst 1.4; formation energies were 0.5 eV off for Schottky and Frenkel pairs, nearly all in halides, and a like calculation of neutral oxygen vacancies was 0.8 eV off."}, "notes": ["Charges from +1 to −1 were calculated, in a supercell of 48 atoms whose images lie 10.6 Å apart. There, at one mean-value k-point, away from Γ, VASP relaxed eight defect structures with PBEsol, and then, with r²SCAN, the best at each charge that the defect held. A relaxation stops, often at its first step in the second functional, once it is predicted to gain under 4 meV more in the first or 8 meV in the second, and that gain is counted. One that runs out of steps may have up to 50 meV left. The size correction (after Kumagai and Oba) uses a static permittivity of 10.9 to 11.1 by axis.", "Only the nearest neighbours are listed, so longer bonds may be left out.", "The remaining notes are on the crystal's structure and ground state.", "The gap in r²SCAN is typically 20 to 30% too narrow, by our tests."], "caution": "Some of these results are doubtful; see the notes after them.", "values": {"host_band_gap_eV": 2.36, "stable_charges": [1, 0], "further_charges_may_be_stable": true, "transition_levels": [{"charges": "+1/0", "above_valence_band_eV": null, "below_conduction_band_eV": null}], "formation_energy_with_fermi_level_at_valence_band_top_eV": {"+1": -1.02, "0": null, "-1": 3.34}, "formation_energy_with_fermi_level_in_mid_gap_eV": 0.16, "growth_for_these_energies": {"favours_the_defect": "most", "chemical_potentials_from_elements_at_0_K_eV": {"Sn": 0.0, "In": -0.65}, "in_equilibrium_with": ["solid AlP from the Materials Project", "solid SnP from our own calculations"]}, "unpaired_electrons": {"+1": 0, "0": 1}}, "structure": {"cell": {"a": 5.691, "c": 11.327}, "sites": [["In", "4a", 0, 0, 0], ["Al", "4b", 0, 0, 0.5], ["P", "8d", 0.2773, 0.25, 0.125]], "relaxed_in": "r²SCAN", "starting_structure": "a calculated one from the Alexandria database"}, "ground_state": {"method": "r²SCAN", "program": "our DFT code", "energy_above_hull_meV_per_atom": 0, "magnetic_order": "none"}, "notes_on_the_results": {"notes": ["Aligned by the mean electrostatic potential, HSE06's valence-band top lies 0.28 eV below r²SCAN's, and its conduction-band bottom 0.07 eV above r²SCAN's, whose gap is 2.00 eV with the supercell's settings. Unless it is said below, a deep level stays put while those edges move, so its depth changes by that edge's shift.", "It isn't known whether the defect can turn negative.", "At a charge of +1, it has 4 P at 2.53 Å, where In had 4 P at 2.55 Å. At a charge of 0 the defect has the localised electron. 35% of its orbital is on one Sn, with 46% in all on four P nearby. The Sn's 4 bonds to P, of 2.53 Å, lengthen by 0.10 Å.", "The following capture's numbers are only for information, and aren't settled, since the energy of one of its two charges isn't. At a charge of 0 the defect can capture a hole from the valence-band top, which frees 1.85 eV. The atoms then move, by 2.1 amu^½ Å in mass-weighted distance, and give 0.32 eV to phonons, so the emission peaks at 1.52 eV. Of that relaxation, 0.05 eV is the correction for the cell's size, mostly for the ions' polarisation beyond it. The motion and its forces are only those within the cell. By the forces that set off that motion, the phonons' mean energy is 36 meV, and so the Huang–Rhys factor is 8.9. That makes the band 0.26 eV wide at half its height in the cold, and 0.33 eV at 300 K. The two states' parabolas cross 1.8 eV up, which is the classical barrier to capture without light. Any error in HSE06's gap passes into these energies.", "At a charge of 0 the electron is loosely trapped. In our tests such ones came out up to 1.1 eV deeper than in HSE06, so that charge's energy and levels aren't settled.", "These numbers aren't settled, and are only for information. With the Fermi level at the valence-band top, the formation energy came out at 0.83 eV at a charge of 0. A localised carrier's energy is from an orbital of the distorted cell without it, and moves with its band edge from r²SCAN to HSE06. Counted from the valence-band top, the runs put the level (+1/0) at 1.85 eV.", "With the Fermi level less than 1.02 eV above the valence-band top its energy is below zero, so it would form until it had pushed the Fermi level back."]}, "run_times": {"this_property": ["Our DFT code, r²SCAN single point (8 atoms, 75 k-points): 5 s on 4 vCPUs (AMD EPYC).", "Our DFT code, HSE06 single point with band energies (8 atoms, 75 k-points, bands at 3 k-points): 38 s on 16 vCPUs (AMD EPYC).", "Our DFT code, r²SCAN single point with band energies (8 atoms, 5×5×5 k-mesh, bands at 4 k-points): 6 s on 4 vCPUs (AMD EPYC).", "Our DFT code, r²SCAN DFPT Γ-point phonons, permittivity and Born charges with their ground state (8 atoms, 75 k-points, 7×7×7 k-mesh for the density and further k-points of its own for the field's response): 26 s on 16 vCPUs (AMD EPYC).", "pydefect, finite-size charge corrections, 11 runs: 2 to 3 s each on 4 vCPUs (AMD EPYC), summing to 23 s.", "Its runs, timed or not, include those on the perfect crystal, and any on an element, but not those behind its hull of competing phases."]}}